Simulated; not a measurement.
{"material": "amorphous Ta₀.₉Hf₀.₁O₂.₄₅ on Ge", "family": "amorphous insulators on silicon, germanium and other cubic channels", "design": {"channel": "Ge", "host": "Ta", "guest": "Hf", "share": 0.1, "nitrogen": 0}, "what": "band alignment of amorphous Ta₀.₉Hf₀.₁O₂.₄₅ and Ge(001), as the mean of 10 stacks", "method": "A stack is periodic, with two abrupt interfaces on Ge(001), and has no native oxide, interlayer, hydrogen or fixed charge. The insulator has just enough extra anions to take the electrons of the faces' cut bonds. The insulator was melted and quenched between the faces by the learned potential PET-MAD, with every mass set to 25 u, under restraints that keep the channel whole, its back bonds free of anions, the anions apart and the film unpolarised. Then r²SCAN relaxed it for up to about eight steps at one k-point, with the channel's inner planes held, and lined up the two sides by the potentials at their atoms. The insulator's edges are medians over 6 cells of the glass alone, which PET-MAD quenched and r²SCAN relaxed. They are from PBE0 with 1/ε∞ of exact exchange, in one snapshot of PET-MAD's zero-point and 300 K vibrations. The channel's edges are HSE06's at r²SCAN's lattice, with the valence edge raised as spin–orbit coupling raises r²SCAN's. The code is our DFT code, but for the channel's lattice and spin–orbit shift and the glass's ε∞, which are VASP's. The optical permittivity is from r²SCAN in VASP.", "check_against_measurements": {"summary": "This method failed its check, against internal photoemission from one group on 12 channels and photoemission from seven groups on silicon. Between channels, a change in the insulator's conduction edge over the channel's valence edge was 0.68 eV off (root mean square), where 0.5 was allowed and predicting no change gives 0.70. A change of insulator was 0.69 eV off for electrons, against 0.64, and 0.87 for holes, against 0.92. Without silica, both were about twice as far off as predicting no change. Against internal photoemission, the conduction edges of insulators other than silica lay 0.5 eV too low on silicon, on average, and 0.5 eV too high on germanium. Barriers for holes were 0.7 eV too high on average, and Al₂O₃'s and HfO₂'s on silicon 0.9 to 2.3 eV too high. Nine of the alloy channels weren't compared, SiGe among them. The channel's gap, which the barrier for electrons subtracts, is unchecked, as are the density, the permittivity and the bonds.", "properties": {}}, "caveats": ["The potential feels no long-range field, and it sets where the ions near the interface end up, and so the interface's dipole. Melting eight pairs again in r²SCAN moved their mean barriers by up to 0.7 eV, and the standard errors leave that out.", "A stack has a gap if r²SCAN gives it over 0.3 eV at its one k-point. The others are averaged in, and the mean is unsound if they are the majority.", "By our own rule, a cell is partly crystallised if its cations' strongest Bragg peak is over half a perfect crystal's. Glassy ones have 0.15 to 0.4 of it, and some lie between.", "The hybrid's gaps of these glasses can miss those of real films by about 2 eV either way. Silica's is 9.9 eV against a measured 8.9 (Afanas'ev and Stesmans, 2000)."], "percent_of_stacks_with_a_gap": 100.0, "channel_gap_ev": 0.618, "values": {"electron_barrier_ev": 1.571, "hole_barrier_ev": 3.436, "insulator_gap_ev": 5.625, "density_g_cm3": 7.038, "optical_permittivity": 3.941}, "standard_errors_of_sampling": {"electron_barrier_ev": 0.126, "hole_barrier_ev": 0.127, "insulator_gap_ev": 0.121, "density_g_cm3": 0.142, "optical_permittivity": 0.052}, "standard_deviation_between_stacks_ev": 0.327, "with_the_glass_edges_from": {"r2scan": {"electron_barrier_ev": 0.914, "hole_barrier_ev": 2.455}, "hse06": {"electron_barrier_ev": 1.3, "hole_barrier_ev": 3.14}, "dielectric_dependent_pbe0_at_rest": {"electron_barrier_ev": 1.671, "hole_barrier_ev": 3.575}}, "partly_crystallised_but_counted_with_the_rest": {"stacks": "0 of 10", "cells_of_the_glass": "0 of 6"}, "definitions": "The barrier for holes is the channel's valence edge less the insulator's, and that for electrons is the insulator's conduction edge less the channel's. By our own rule, the glass's valence edge passes over one filled level for every 20 anions, which in oxides usually puts it 0.2 to 0.7 eV under the highest, and with nitrogen can put it further. Its conduction edge passes over up to as many empty levels that are spread over fewer than ten atoms.", "run_times": ["r²SCAN and HSE06 on the channel's crystal in our DFT code (8 atoms): 44 s on 16 vCPUs (Intel Xeon).", "melt, quench and vibrations of the glass with PET-MAD, 6 runs (100 atoms): 1,590 to 1,985 s each on 4 vCPUs (AMD EPYC).", "r²SCAN relaxation of the glass in our DFT code, 6 runs (100 atoms): 165 to 435 s each on 16 vCPUs (AMD EPYC, Intel Xeon).", "levels of the glass in our DFT code, once with HSE06 and twice with dielectric-dependent PBE0, 6 runs (100 atoms): 236 to 501 s each on 16 vCPUs (AMD EPYC).", "melt and quench of the insulator on the channel with PET-MAD, 10 runs (218 atoms): 527 to 1,132 s each on 16 vCPUs (AMD EPYC, Intel Xeon).", "r²SCAN relaxation of the stack in our DFT code, 10 runs (218 atoms): 259 to 676 s each on 16 vCPUs (AMD EPYC, Intel Xeon)."]}